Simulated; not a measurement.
{"formula": "Y6CuAl5", "space_group": "Cmmm", "property": "optical response and colour of a metal", "method": {"name": "r²SCAN", "program": "dft", "known_error": "In our tests on 21 metals, its reflectance near 633 nm missed the measured one by 4 percentage points in the median, but by 19 to 28 in copper, TiN and AuAl₂, and in an earlier test by 38 in VN."}, "notes": ["The spectrum is that of independent particles, without local fields or spin–orbit coupling. The free electrons' damping isn't calculated, but taken as 0.1 eV. The transitions between bands are smeared by 0.1 eV, and their lifetimes, which would smooth peaks and dips, are left out.", "A reflectance is a flat surface's at normal incidence, and the colour is that of its mirror reflection in daylight. They and ε are means over polarisations. The film is free-standing and has that mean ε, and the sunlight is AM1.5G. The sphere is far smaller than the wavelength, and a value for a range is a mean over photon energy.", "The lowest plasmon is taken as the first energy at which ε₁ rises through zero with an ε₂ under 2, or under 5 if that zero is sharp. The strongest peak of energy loss can lie far higher. Over 8 eV ε₁ often grazes zero, so the plasmon can be many eV wide, and another zero could have counted. Its energy hasn't been tested against measurement."], "values": {"unscreened_plasma_energy_of_free_electrons_eV": 2.97, "least_unscreened_plasma_energy_over_polarisations_eV": 2.81, "polarisation_of_plasmon_and_onset": "none, as they are those of the mean ε", "lowest_plasmon_eV": 13.41, "interband_onset_eV": null, "reflectance_percent": {"450 nm": 55, "550 nm": 58, "633 nm": 59, "650 nm": 59}, "permittivity_at_633_nm": {"ε1": 0.49, "ε2": 28}, "interband_ε2": {"0.5 eV": 21, "0.75 eV": 9.8, "1 eV": 14, "1.25 eV": 23, "1.5 eV": 33, "2 eV": 27, "3 eV": 15, "5 eV": 4.8}, "colour_CIELAB": {"L*": 81, "a*": 0, "b*": 3, "C*": 3}, "sunlight_absorbed_by_an_opaque_piece_percent": 45, "daylight_through_a_10_nm_film_percent": 19, "width_of_hyperbolic_range_eV": 0.0, "absorption_of_a_small_sphere_in_water_um2_per_um3": {"400 to 700 nm": 13, "700 to 1350 nm": 3.1}, "mean_interband_ε2_from_800_to_2500_nm": 19}, "structure": {"cell": {"a": 5.072, "b": 15.216, "c": 7.189}, "sites": [["Y", "4k", 0, 0, 0.2437], ["Y", "8n", 0, 0.3367, 0.2466], ["Cu", "2b", 0.5, 0, 0], ["Al", "2c", 0.5, 0, 0.5], ["Al", "4i", 0, 0.1669, 0], ["Al", "4j", 0, 0.1685, 0.5]], "relaxed_in": "r²SCAN", "starting_structure": "a calculated one from the Alexandria database"}, "ground_state": {"method": "r²SCAN", "program": "dft", "energy_above_hull_meV_per_atom": 48, "magnetic_order": "none"}, "notes_on_the_results": {"notes": ["The free electrons' plasma energy is 2.97 eV (3.1 along a, 3.0 along b and 2.8 along c). The mean ε₁ first rises through zero at 0.69 eV, but with an ε₂ of 13 that is too damped to count as a plasmon. The lowest zero that is sharp, or has little loss, is the plasmon at 13.41 eV.", "Up to 8 eV, the mean ε₂ of the transitions between bands has local peaks of 35 at 1.6 eV and 5.7 at 6.6 eV. It is already over 1 at 0.3 eV, the lowest energy that is looked at, so no onset is given. A clear window, in which it stays under 1 just above the plasmon, is looked for only where the plasmon lies under 5 eV.", "At 633 nm, by axis, ε is 3.1 + 28i along a, −2.1 + 29i along b and 0.42 + 28i along c. Depending on the polarisation, it reflects 58% along a, 61% along b and 59% along c, a contrast of 3 points.", "The absorption of a small sphere of it in water has no strong, clear peak between 0.5 and 5 eV, but rises to 112 μm² per μm³ by 5 eV. The sphere's plasmon needs ε₁ near −3.5 and a small ε₂.", "From 1.88 eV to 2.07 eV, ε₁ is negative for one polarisation and positive for another. But to count as hyperbolic it has to be larger in size than ε₂ in both, and no such range is 0.05 eV wide. Within that stretch it comes nearest at 1.99 eV, where ε is 2.5 + 28i along a, −2.5 + 27i along b and 0.12 + 27i along c."]}, "run_times": {"this_property": ["r²SCAN single point with independent-particle optics (12 atoms, 216 k-points, 108-point k-mesh for the optics, 160 bands, k·p interpolation between the k-points): 2.1 min on 4 vCPUs (AMD EPYC)."]}}